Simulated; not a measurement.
{"formula": "HfZr2Ir", "space_group": "I-42m", "property": "orbital make-up of the electronic states", "method": {"name": "r²SCAN, with Löwdin's projections of the states", "program": "our DFT code", "known_error": "In our tests on 61 crystals, our DFT code and VASP agreed within 0.05 eV on a centre and 1 point on a share nine times in ten, but another choice of orbitals often changes a share by 10 to 60% of itself, and typically moves a centre by 0.1 eV, or by 0.3 for an early metal's d and 0.7 for a metal's p."}, "notes": ["Our DFT code projects the states on free atoms' orbitals, made orthogonal by Löwdin's method, and our own script averages over energy, so counts and shares are approximate.", "A shell's centre is the mean energy of the middle 80% of its filled states, over all its element's atoms, and its marks are the means around their 10% and 90% points. Its count includes its share of the bonds, so a formally empty shell has one too.", "Energies are from the Fermi level, and states are counted down to −12 eV, or −17 for Hf 5d and Zr 4d. A shell may have gaps between its marks, so its centre is a mean and needn't be a level. Weight in a distant band can pull a mark far out, and the centre too.", "Densities of states are of both spins, and are converged to about 5%, except beside narrow peaks and in dips. Those at the Fermi level are averaged over about 0.1 eV, so beside a steep edge they take in its tail.", "The rest of the states lies in shells that aren't named, such as most elements' outer s, or in no orbital, as between the atoms. Most metals' empty p shells aren't projected on, so their neighbours' counts and shares take in part of that weight.", "These states are calculated without spin–orbit coupling, which would split Hf 5d and Ir 5d."], "caution": "The crystal's structure or ground state is in some doubt; see the notes after the results.", "values": {"filled_shells": {"Hf 5d": {"electrons_per_atom": 3.0, "centre_eV": -1.82, "lower_mark_eV": -4.1, "upper_mark_eV": -0.3}, "Zr 4d": {"electrons_per_atom": 3.1, "centre_eV": -1.82, "lower_mark_eV": -4.1, "upper_mark_eV": -0.2}, "Ir 5d": {"electrons_per_atom": 7.9, "centre_eV": -3.38, "lower_mark_eV": -4.2, "upper_mark_eV": -2.1}}, "states_at_the_fermi_level_per_eV_per_atom": 0.96, "mean_states_per_eV_per_atom_in_ranges_from_the_fermi_level": {"−1.5 to 0 eV": 0.99, "−0.3 to 0 eV": 1.18, "0 to 0.3 eV": 0.93, "0 to 1.5 eV": 0.88}, "shares_at_the_fermi_level_percent": {"Zr 4d": 55, "Hf 5d": 23, "Ir 5d": 7, "the rest": 15}, "states_at_the_fermi_level_per_eV_per_atom_of_its_element": {"Hf 5d": 0.88, "Zr 4d": 1.05, "Ir 5d": 0.27}}, "structure": {"cell": {"a": 10.735, "c": 5.716}, "sites": [["Hf", "8i", 0.2054, 0.2054, 0.2603], ["Zr", "8f", 0.3529, 0, 0], ["Zr", "8i", 0.096, 0.096, 0.7631], ["Ir", "8g", 0.2914, 0, 0.5]], "relaxed_in": "r²SCAN", "starting_structure": "a calculated one, made by putting other elements into a structure from the Materials Project or the Crystallography Open Database and relaxing it with the learned potential PET-OMat"}, "ground_state": {"method": "r²SCAN", "program": "our DFT code", "energy_above_hull_meV_per_atom": 33, "magnetic_order": "ferromagnetic", "kind_of_order_is_decided_in_this_method": false}, "notes_on_the_results": {"notes": ["Within 1.5 eV of the Fermi level the density of states, per eV and atom and averaged over about 0.1 eV, is highest (1.52) at −0.40 eV. It stays above half of that from −0.97 to +0.42 eV. Within 1.5 eV of the Fermi level it is lowest (0.60) at the lower end of that range.", "The remaining notes are on the crystal's structure and ground state.", "The magnetic order is undecided, since the lowest states are too close to rank with confidence. DFT often gives a metal weak moments that the real one lacks, so this one's may not be real."]}, "run_times": {"this_property": ["Our DFT code, r²SCAN single point with density of states (16 atoms, 7×7×7 k-mesh, 13×13×13 k-mesh for the density of states, spin-polarised): 10 min on 16 vCPUs (Intel Xeon)."]}}